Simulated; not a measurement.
{"formula": "Ba4O3F2", "space_group": "C2/m", "property": "effective masses", "method": {"name": "r²SCAN without spin–orbit coupling or phonons, as the bare bands' conductivity masses, averaged over each edge's carriers at 300 K", "program": "The DFT code and BoltzTraP2 26.3.1", "known_error": "We have no test on bands as narrow as its holes', whose masses depend strongly on the functional, and whose real carriers often hop as small polarons, while in our tests the electrons' masses of 12 semiconductors were 8% off HSE06's."}, "notes": ["A carrier's mass is the harmonic mean over directions.", "The distance to the next band is the least at one k-point, among the states within 0.1 eV of the edge.", "Values are capped at 50 mₑ. A heavier mass is only rough, and the interpolation's noise can make it far too light.", "Coordinates of k are in the reciprocal axes of the conventional cell.", "The remaining notes are on the crystal's structure and ground state.", "The gap in r²SCAN is typically 20 to 30% too narrow, by our tests."], "values": {"electron_mass_mₑ": 0.67, "electron_masses_by_direction_mₑ": {"along b": 0.58, "at 12° from the normal to the bc plane": 0.61, "at 12° from c": 0.89}, "electron_density_of_states_mass_mₑ": 0.96, "effective_density_of_conduction_states_at_300_K_per_cm3": 2.4e+19, "conduction_bottom_at": "Γ", "distance_to_the_next_conduction_band_eV": 0.51, "hole_mass_mₑ": 5.8, "hole_masses_by_direction_mₑ": {"along b": 2.5, "along a": 8.8, "normal to the ab plane": "over 50"}, "hole_density_of_states_mass_mₑ": 10, "effective_density_of_valence_states_at_300_K_per_cm3": 8.2e+20, "valence_top_at": "zone-boundary point k = (0.5, 0.5, −0.5)", "distance_to_the_next_valence_band_eV": 0.0}, "structure": {"cell": {"a": 13.149, "b": 3.882, "c": 9.948, "beta": 123.81}, "sites": [["Ba", "4i", 0.2326, 0, 0.2945], ["Ba", "4i", 0.4108, 0, 0.1117], ["O", "2a", 0, 0, 0], ["O", "4i", 0.2096, 0, 0.8254], ["F", "4i", 0.3627, 0, 0.6178]], "relaxed_in": "r²SCAN", "starting_structure": "a calculated one from the Alexandria database"}, "ground_state": {"method": "r²SCAN", "program": "dft", "energy_above_hull_meV_per_atom": 60, "magnetic_order": "none"}, "notes_on_the_results": {"notes": ["Holes, whose edge lies at the zone-boundary point k = (0.5, 0.5, −0.5): 2.49 mₑ along b, 8.83 along a and 700 normal to the ab plane, with a harmonic mean of 5.80. Their density-of-states mass, with all bands and valleys, is 10.2 mₑ. At the edge's own wavevector, the next band lies 0.09 eV lower. Among the states within 0.1 eV of the edge, that vertical distance falls to zero."]}, "run_times": {"this_property": ["r²SCAN single point with band energies, 2 runs (9 atoms, 48 k-points): 13 s (bands at 41 k-points) and 14 s (bands at 69 k-points) on 4 vCPUs (AMD EPYC).", "r²SCAN single point with band energies, 4 runs (9 atoms, 48 k-points): from 6 s (bands at 289 k-points) to 10 s (bands at 320 k-points) on 16 vCPUs (AMD EPYC), summing to 33 s.", "BoltzTraP2, band interpolation and Boltzmann transport (9 atoms, 7 bands, 621 irreducible k-points): 26 s on 4 vCPUs (Intel Xeon).", "Together these used 12 vCPU-minutes."]}}